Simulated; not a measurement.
{"what": "the O 1s and Hf 4f XPS lines at a defect", "defect": "a dangling bond on O, backed by two Hf", "place": "1.5 Å into the amorphous HfO₂ from interface 1, monolayer WSe₂ under amorphous HfO₂", "stack": "amorphous HfO₂ on monolayer WSe₂", "series": ["XPS lines: the dangling bonds of one stack, in a stack of amorphous HfO₂ on monolayer WSe₂"], "model": "The clean cell has 210 atoms and is 13.2 × 11.4 Å in the plane. It repeats 6 Å of monolayer WSe₂ and 14 Å of amorphous HfO₂, with no vacuum. The periodic stack alternates unstrained monolayer WSe₂ with amorphous HfO₂, whose outermost O atoms are 12 Å apart, across van der Waals gaps. Two Se atoms have weak bonds, of 3.2 and 3.3 Å, to exposed Hf. The oxide's faces have 2.7 hydroxyl groups per nm². The oxide was melted and quenched alone, between flat walls, on the learned potential NEP89, and then annealed on the learned potential PET-MAD, while a restraint kept the film from polarising along the normal. This one was chosen from 8 that r²SCAN+rVV10 relaxed, by their energies, gaps, built-in fields and odd coordinations. r²SCAN+rVV10 aged it by keeping whichever of 126 local disturbances lowered it, and relaxed its atoms and its period. It is one model of many possible local structures.", "method": "XPS binding energies by ΔSCF in VASP 6.6.1, with plane waves to 420 eV and PAW potentials, in the screened hybrid HSE06, the meta-GGA r²SCAN and the GGA PBEsol, each self-consistent. A binding energy is the total energy with one core electron taken from one atom, less the ground state's, with the atoms held. The valence electrons relax about the hole. The hole is spherical and has no spin, and the other core electrons are frozen, so there are no multiplets, spin–orbit splittings, satellites or widths. The structures were relaxed beforehand in our DFT code's HSE06 with D3(BJ). The runs have the one k-point (¼, ¼, ¼). The electron leaves the cell, and the hole's periodic images are removed by this study's own solution of Komsa and Pasquarello's model, with the layers' calculated optical permittivities. That leaves a lone hole at its nearest interface, with the thick layer on each side going on for ever, and with any layer of under 8.5 Å between them as it is. No layer has free carriers. That model has 0.9 Å of vacuum on each side of the monolayer, which best fitted the calculated potential about holes in such stacks. The defect has the lowest form that a search found near its site, from starts that were built by rule or proposed by learned potentials. It's named as it was built, and its bonds show what it became. Only a few of the added and near atoms have a hole. Most near ones were picked for a bond to an added atom or for the largest change of their potential in our DFT code, so they aren't typical. Each charge has the spin that a search for lower electronic states found in our DFT code, and keeps it with the hole. Of the charges that stayed at the defect, those given are up to three that HSE06 has lowest as the Fermi level crosses the gap of monolayer WSe₂, with the one at its top, and the neutral one of a bare O vacancy. None under −4 was tried, and those over +4 only for some impurities and added protons. The defect's own images are removed by that model too, with static permittivities, and its cell is lined up with the clean stack at the far atoms. The PAW files are H, Hf_sv_GW, O, Se_GW and W_sv_GW. VASP's warning from BRMIX comes once, as a charged cell's run starts from neutral atoms' densities, and is harmless there. Where mixing didn't settle, a run went on by direct minimisation, and any error from FEXCP is that first try's.", "known_errors": "Against measurements, this study's HSE06 values (r²SCAN's at metals) were off on average by 0.32 eV (28.4%) in 55 shifts of atoms at interfaces or defects (with the right sign in 50 of the 51 of 0.3 eV or more), 0.33 eV (12.1%) in 16 shifts between layers (with the right sign in 16 of the 16 of 0.3 eV or more) and 0.42 eV (42% of a typical shift of 1 eV) in 38 lines counted from another element's or from a metal's Fermi level. Our marks are 25% with nine right signs in ten for each of the first two groups, and 0.5 eV for the third. By those, the first misses. Without GeO₂'s values, whose miss led us to change Ge's PAW file, the first group was 0.29 eV (26.6%) off, and the first misses. 49 more measured values have no calculated one. A measured peak's assignment to a bonding is itself often inferred, and some were measured on another shell, as Ga's and Ge's 3d. Of the shifts in the first two groups, O's 12 were 0.50 eV (32.1%) off. As a test of the frozen core, HSE06's shifts between gas molecules were set against all-electron ΔSCF in PySCF: O 1s was, on average over 15 shifts, 0.02 eV (1%) off; Hf 4f was, on average over 3 shifts, 0.29 eV (21%) too large. In r²SCAN, a cell of twice the area moved six shifts in three clean stacks by up to 0.04 eV (4% of a shift of 1 eV), and a 4 × 4 mesh of k-points by up to 0.01. A shift between two layers includes this model's interface dipole. Its error can only be judged from the band offsets, which have the functional's own error too. Over this study's defects the size checks average 0.02, 0.03 and 0.07 eV at charges 0, ±1 and ±2 (about 9, 3 and 6% of the initial-state changes), though far-reaching forms have none. At ±3 and ±4, where few have one, the correction for the defect's images averages 0.4 eV (25%). No higher charge has one, so those are the least sure. ", "conventions": "A shift is positive where the binding energy is higher, and counts from a layer's mean line in the clean stack: O 1s and Hf 4f from that of the amorphous HfO₂. A mean line is that of the layer's regular inner atoms, with their mean initial state and the mean screening of up to three of them. A shift's initial-state part is that of the core's Kohn–Sham level in the ground state, and its final-state part is the rest, which comes from how the hole is screened. Each binding energy is calculated as a difference from the same line in a gas, and put on an absolute scale by the measured O 1s at 539.9 eV in H₂O (as given in Huang, J. Chem. Theory Comput., 20, 7990, 2024). A shift uses no measured value. The valence edge of monolayer WSe₂ is the lone sheet's, at the layer's middle in the clean stack, in each functional's own bands, and a crystal's includes spin–orbit coupling. Its distance from this cell's last filled level is our DFT code's, with r²SCAN's for PBEsol. A measurement from the Fermi level is higher by that level's height over the edge. An IAO charge is an atom's charge in our DFT code's intrinsic atomic orbitals, in HSE06, without the hole. Atoms keep their numbers in the clean stack. A depth counts from the plane that divides two layers, which an interface's own atoms can lie on either side of. Interface 1 is monolayer WSe₂ under amorphous HfO₂. Interface 2 is monolayer WSe₂ over amorphous HfO₂. Added atoms follow the last. A change is an atom's binding energy with the defect, less its own in the clean stack. Places in Å count from the defect's centre, with z across the layers. A size check is what a cell of twice the area, relaxed again, would add to a line's initial-state part, going by the potential at that atom in our DFT code's HSE06. The values don't include it.", "mean_lines_of_the_clean_stack": [{"line": "Hf 4f", "layer": "amorphous HfO₂", "inner_atoms": 29, "of_which_a_hole_counts_in_the_mean": 3, "shift_eV": "the zero", "Hf 4f binding energy from the valence edge of monolayer WSe₂, less that of gaseous HfF₄ from the vacuum, eV": {"HSE06": -9.31, "r²SCAN": -9.08, "PBEsol": -8.93}, "standard_deviation_of_their_initial_state_shifts_in_PBEsol_eV": 0.28, "slope_of_the_layer's_initial_state_shifts_along_z_in_PBEsol_eV_per_nm": -0.06, "part of the line that is screening by the other layers, in the continuum model, eV": 0.0}, {"line": "O 1s", "layer": "amorphous HfO₂", "inner_atoms": 68, "of_which_a_hole_counts_in_the_mean": 3, "shift_eV": "the zero", "O 1s binding energy from the valence edge of monolayer WSe₂, eV": {"HSE06": 529.74, "r²SCAN": 529.91, "PBEsol": 530.18}, "standard_deviation_of_their_initial_state_shifts_in_PBEsol_eV": 0.26, "slope_of_the_layer's_initial_state_shifts_along_z_in_PBEsol_eV_per_nm": -0.06, "part of the line that is screening by the other layers, in the continuum model, eV": 0.0}], "the_same_atoms_in_the_clean_stack": [{"atom": "O188", "place": "1.4 Å into the amorphous HfO₂ from interface 1", "bonds_angstrom": {"H204": 0.965, "Hf64": 2.09, "Hf63": 2.136}, "bond_angles_degrees": [107, 116, 125], "iao_charge": -0.75, "O 1s shift, eV": {"HSE06": 1.39, "r²SCAN": 1.39, "PBEsol": 1.27}, "parts_of_PBEsol's_shift_eV": {"initial_state": 0.61, "final_state": 0.66}}, {"atom": "Hf64", "place": "3.0 Å into the amorphous HfO₂ from interface 1", "bonds_angstrom": {"O188": 2.09, "O162": 2.108, "O101": 2.156, "O141": 2.168, "O193": 2.171, "O159": 2.178, "O109": 2.369}, "iao_charge": 1.61, "Hf 4f shift, eV": {"HSE06": 0.69, "r²SCAN": 0.66, "PBEsol": 0.61}, "parts_of_PBEsol's_shift_eV": {"initial_state": 0.64, "final_state": -0.03}}], "with_the_defect": [{"charge": "−1", "net_spin_moment_mu_B": 0, "Fermi levels at which our DFT code's HSE06 has it lowest of the charges that stayed at the defect, in eV over the valence edge of monolayer WSe₂ where that layer comes nearest, in a gap of 1.75 eV": [0.0, 1.75], "place": "1.5 Å into the amorphous HfO₂ from interface 1", "new_bonds_angstrom": {"Hf64–O194": 2.74}, "broken_bonds_angstrom": {"Hf80–O194": 2.97}, "atoms_with_a_hole": [{"atom": "O188", "which": "0.0 Å from the defect's centre", "place": "1.5 Å into the amorphous HfO₂ from interface 1", "bonds_angstrom": {"Hf64": 1.929, "Hf63": 1.985}, "bond_angles_degrees": [109], "iao_charge": -0.73, "O 1s shift, eV": {"HSE06": -1.24, "r²SCAN": -1.19, "PBEsol": -1.12}, "parts_of_PBEsol's_shift_eV": {"initial_state": -1.08, "final_state": -0.04}, "change_eV": {"HSE06": -2.63, "r²SCAN": -2.58, "PBEsol": -2.39}, "parts_of_PBEsol's_change_eV": {"initial_state": -1.69, "final_state": -0.7}, "size_check_eV": 0.0}, {"atom": "Hf64", "which": "1.9 Å from the defect's centre", "place": "2.9 Å into the amorphous HfO₂ from interface 1", "bonds_angstrom": {"O188": 1.929, "O162": 2.113, "O159": 2.186, "O141": 2.236, "O101": 2.274, "O193": 2.297, "O109": 2.565, "O194": 2.739}, "iao_charge": 1.57, "Hf 4f shift, eV": {"HSE06": 0.1, "r²SCAN": 0.08, "PBEsol": 0.08}, "parts_of_PBEsol's_shift_eV": {"initial_state": 0.13, "final_state": -0.05}, "change_eV": {"HSE06": -0.59, "r²SCAN": -0.57, "PBEsol": -0.53}, "parts_of_PBEsol's_change_eV": {"initial_state": -0.51, "final_state": -0.02}, "size_check_eV": -0.01}], "near_atoms_angstrom": {"O188": [0.0, 0.0, 0.0], "Hf64": [0.6, 1.13, 1.45], "Hf63": [-1.04, -1.52, 0.73], "H203": [2.29, 0.71, -0.63], "O101": [0.44, -0.95, 2.36], "O159": [2.26, 1.39, 0.05], "O165": [-2.65, -0.26, -0.24], "O194": [-1.78, -0.01, 2.2], "O162": [-1.13, 2.34, 1.31], "O150": [-0.63, -2.87, -0.69], "Se24": [-0.73, 0.09, -3.06], "Hf86": [-3.06, 1.25, 1.13], "H206": [-3.44, -0.77, -0.47], "O136": [-0.28, -3.43, 1.75], "O141": [0.28, 1.55, 3.62], "O109": [2.74, 0.71, 2.81], "O193": [2.01, 2.88, 1.9]}, "PBEsol's initial-state changes of the near atoms' lines, with no hole, eV": {"O188 1s": -1.69, "Hf64 4f": -0.51, "Hf63 4f": -0.44, "O101 1s": -0.29, "O159 1s": -0.29, "O165 1s": -0.28, "O194 1s": -0.27, "O162 1s": -0.26, "O150 1s": -0.3, "Se24 3d": -0.33, "Hf86 4f": -0.23, "O136 1s": -0.29, "O141 1s": -0.24, "O109 1s": -0.21, "O193 1s": -0.3}}], "agreement_of_the_functionals_on_the_changes": {"margin": 0.1, "all methods": {"on_each_atom's_sign": {"agree": 2, "disagree": 0}, "on_each_pair's_order": {"agree": 1, "disagree": 0}}, "r²SCAN against HSE06": {"on_each_atom's_sign": {"agree": 2, "disagree": 0}, "on_each_pair's_order": {"agree": 1, "disagree": 0}, "mean_difference": 0.035, "mean_absolute_difference_as_percent_of_the_mean_size": 2.2, "mean_absolute_difference_in_changes_between_atoms_as_percent_of_their_mean_size": 1.5}, "PBEsol against HSE06": {"on_each_atom's_sign": {"agree": 2, "disagree": 0}, "on_each_pair's_order": {"agree": 1, "disagree": 0}, "mean_difference": 0.15, "mean_absolute_difference_as_percent_of_the_mean_size": 9.3, "mean_absolute_difference_in_changes_between_atoms_as_percent_of_their_mean_size": 8.8}}, "median minutes for one hole on 32 CPUs, with each functional starting from the last one's orbitals": {"PBEsol": 6.9, "r²SCAN": 6.5, "HSE06": 47.1}, "run_times": ["single points of the ground state in VASP, in PBEsol, then r²SCAN, then HSE06, 2 runs (209 to 210 atoms): 2,733 to 3,666 s each on 32 vCPUs (AMD EPYC).", "single points with a core hole in VASP, in PBEsol, then r²SCAN, then HSE06, 10 runs (209 to 210 atoms): 2,307 to 4,719 s each on 32 vCPUs (AMD EPYC, Intel Xeon)."]}